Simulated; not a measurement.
{"film": "amorphous SiOₓ with x = 1.75", "guest": "La", "method": "Plane-wave PAW DFT in our DFT code, at Γ, in fixed periodic cells with one added atom of the guest. Many starts were proposed by a learned potential, and r²SCAN found every structure here, with a cutoff of 330 eV, coarse grids and a held total spin. Energies are single points at those structures, with a free spin and the program's search for lower electronic states, in r²SCAN, r²SCAN+rVV10 and PBEsol at 570 eV, and in HSE06 and DD-PBE0 at 510 eV. (The cutoffs are smooth, and the program's warnings quote their upper ends, 10% higher.) Another method may prefer another site, spin or path than r²SCAN's. DD-PBE0 is PBE0 with 1/ε∞ of exact exchange, here 0.43. A full shell with a wide gap was tested for a magnetic state only in r²SCAN. There is no spin–orbit coupling, and no thermal or zero-point term. A cell's highest filled and lowest empty Kohn–Sham levels are given where they lie at the guest, shifted for its images, which can put them outside the gap.", "cells": "The film is modelled by 5 periodic cells, with no surface, which were chosen from 12 for a low energy and a wide gap. Each was built from chosen groups, with no dangling bond, by Wooten, Winer and Weaire's bond switching on our own rough springs, at a chosen 2.2 g/cm³, so its chemistry is assumed, and a deposited film has more defects. The learned potential PET-MAD-S 1.6 then relaxed each, with or without a brief anneal, and kept whichever of 30 or more local disturbances lowered it, and r²SCAN+rVV10 relaxed it to zero stress. This record uses 2 of them.", "check_against_measurements": "We found no measured energy of solution or charge level to check these against. Ten ions' bonds in silica, two silicate glasses and As₂Se₃ were a mean of 3.7% from those in X-ray absorption, and mostly too long, which missed our mark of 3%. The measured ions have compensating charges nearby, which these lack, and six are in a glass of another composition.", "known_errors": "Cells scatter by a median 0.14 eV, and in 10 trials another seed's first search moved the stablest energy by a mean of 0.15 eV (each about 6% of a typical one), and at worst by 0.65 eV. In cells four times as large, 9 energies at charge +1 moved by a mean of 0.02 eV (about 1%), 16 at +2 by 0.10 eV (2%), and 10 at higher charges by 0.25 eV (5%), and at worst by 0.53 eV. About a tenth of charged sites have a potential that is centred away from the guest, and can be further off. VASP's r²SCAN, at the same structures, differed from 21 energies of solution by a mean of 0.04 eV (1.5%). A search twice as hard found a site over 0.1 eV lower for 16 of 81 charges, and ended that much higher for 3. Real films have rarer and deeper sites, and other defects, than a few small cells do, and their density may differ.", "film_alone": {"atoms_in_a_cell": {"Si": 40, "O": 70}, "density_g_per_cm3": 2.28, "r²SCAN_permittivity_at_Γ_as_a_median_of_three_cells": {"static": 4.16, "optical": 2.35}, "gap_at_Γ_eV": {"r²SCAN": 4.88, "r²SCAN+rVV10": 4.83, "PBEsol": 4.38, "HSE06": 5.78, "DD-PBE0": 8.06}}, "definitions": "An energy of solution is that of moving one atom from its own crystal (fcc La, relaxed in each semilocal method on a dense mesh), or from the vacuum, to the lowest site found in a cell. Any electrons go to or from the middle of that method's gap. A real contact sets another Fermi level, and each eV higher adds the charge × 1 eV, so a negative energy needn't mean that the metal dissolves. A charge is the whole cell's, and needn't be the guest's oxidation state. Its images are corrected by Kumagai and Oba's scheme. Charges from 0 to +3 were tried. A learned potential relaxed over 100 starts in a cell, in its voids and its bonds, and at each charge r²SCAN relaxed the lowest few and some others. The guest replaces no atom, so a slow reaction with the film could end lower. A charge has values only if r²SCAN leaves no loose electron, hole or spin in the film in at least half of the cells, though the film's own bonds may take up or give a pair of electrons. A level under 0 or over the gap lies in a band. Two of the film's atoms count as bonded up to 0.33 Å over their covalent radii's sum, unless both are Si, Ge, B or P and they share two or more N, O or C neighbours. A bond is listed as broken or made only if their distance also changes by over 0.5 Å, and a metal's contacts with metals, Si or Ge aren't listed.", "stablest_charge_at_mid-gap": {"r²SCAN": "+1", "r²SCAN+rVV10": "+1", "PBEsol": "+1", "HSE06": "+1", "DD-PBE0": "+1"}, "its_mean_energy_of_solution_eV": {"from_its_crystal": {"r²SCAN": -0.9, "r²SCAN+rVV10": -1.09, "PBEsol": -0.72}, "from_the_free_atom": {"r²SCAN": -4.83, "r²SCAN+rVV10": -5.31, "PBEsol": -5.46, "HSE06": -4.66, "DD-PBE0": -4.6}}, "references'_moments_μB": {"the_free_atom": {"r²SCAN": 3.0, "r²SCAN+rVV10": 3.0, "PBEsol": 1.0, "HSE06": 1.0, "DD-PBE0": 3.0}}, "mean_charge_levels_over_the_valence_edge_eV": {"r²SCAN": {"+3/+1": 1.0, "+1/0": 3.62}, "r²SCAN+rVV10": {"+3/+1": 1.01, "+1/0": 3.6}, "PBEsol": {"+3/+1": 0.78, "+1/0": 3.38}, "HSE06": {"+3/+1": 1.54, "+1/0": 4.29}, "DD-PBE0": {"+3/+1": 2.89, "+1/0": 5.56}}, "methods_agree_on": {"the_stablest_charge": true, "the_sign_from_its_crystal": true, "the_sign_from_the_free_atom": true}, "by_charge": {"0": {"mean_from_its_crystal_eV": {"r²SCAN": 0.28, "r²SCAN+rVV10": 0.09, "PBEsol": 0.47}, "mean_from_the_free_atom_eV": {"r²SCAN": -3.65, "r²SCAN+rVV10": -4.13, "PBEsol": -4.27, "HSE06": -3.26, "DD-PBE0": -3.07}, "r²SCAN_lowest_sites": {"cell 1": {"from_its_crystal_eV": 0.19, "film's_bonds_changed": {"broken": {"Si–O": 1}}, "neighbours_Å": "O 2.16, O 2.52, O 2.57, O 2.58, O 2.66, O 2.74, O 2.75", "cell's_moment_μB": 1.0, "guest's_Hirshfeld_moment_μB": 0.27, "lowest_empty_level": {"over_the_film's_valence_edge_eV": 4.65, "share_on_the_guest": 0.47}, "atoms_within_3.6_Å_of_the_guest_xyz": "O -0.80 0.72 1.88; O 1.80 -1.68 -0.54; O 2.43 0.34 0.75; O 1.08 -1.48 1.82; O -2.22 -1.44 -0.26; O -2.03 1.78 -0.49; O 0.31 2.73 0.12; Si 2.63 -1.44 0.99; Si 0.82 -2.90 -1.07; Si -1.30 -2.93 -0.17; Si -1.19 3.18 -0.38; O 1.89 1.39 -2.53"}, "cell 2": {"from_its_crystal_eV": 0.37, "film's_bonds_changed": {"broken": {"Si–O": 1}}, "neighbours_Å": "O 2.14, O 2.64, Si 2.90, O 2.94, O 2.98", "cell's_moment_μB": 1.0, "guest's_Hirshfeld_moment_μB": 0.5, "highest_filled_level": {"over_the_film's_valence_edge_eV": 3.34, "share_on_the_guest": 0.42}, "lowest_empty_level": {"over_the_film's_valence_edge_eV": 4.51, "share_on_the_guest": 0.33}, "atoms_within_3.6_Å_of_the_guest_xyz": "O -1.58 -0.99 -1.06; O 0.47 2.60 -0.10; Si -2.33 1.65 0.55; O 2.33 -0.12 1.80; O 0.33 -1.66 2.45; Si -0.63 3.03 1.12; O 2.82 1.80 0.03; Si -2.41 -0.93 -2.42"}}}, "+1": {"mean_from_its_crystal_eV": {"r²SCAN": -0.9, "r²SCAN+rVV10": -1.09, "PBEsol": -0.72}, "mean_from_the_free_atom_eV": {"r²SCAN": -4.83, "r²SCAN+rVV10": -5.31, "PBEsol": -5.46, "HSE06": -4.66, "DD-PBE0": -4.6}, "r²SCAN_lowest_sites": {"cell 1": {"from_its_crystal_eV": -0.87, "charge_correction_in_that_eV": 0.45, "film's_bonds_changed": {"broken": {"Si–O": 1}}, "neighbours_Å": "O 2.13, O 2.48, O 2.54, O 2.57, O 2.59, O 2.65, O 2.66, O 3.29", "cell's_moment_μB": 0, "highest_filled_level": {"over_the_film's_valence_edge_eV": 0.23, "share_on_the_guest": 0.01}, "lowest_empty_level": {"over_the_film's_valence_edge_eV": 3.32, "share_on_the_guest": 0.75}, "atoms_within_3.6_Å_of_the_guest_xyz": "O -0.85 0.57 1.87; O 2.36 0.16 0.75; O 1.67 -1.81 -0.61; O 0.90 -1.69 1.72; O 0.26 2.57 0.08; O -2.07 -1.65 -0.12; O -2.05 1.61 -0.51; Si 2.51 -1.64 0.96; O 1.78 1.15 -2.51; Si -1.25 3.04 -0.41; Si 0.74 -3.04 -1.14; Si -1.42 -3.22 -0.17"}, "cell 2": {"from_its_crystal_eV": -0.93, "charge_correction_in_that_eV": 0.49, "film's_bonds_changed": {"broken": {"Si–O": 2}, "made": {"Si–Si": 1}}, "neighbours_Å": "O 2.13, O 2.16, O 2.65, O 2.84, O 2.91, O 3.27", "cell's_moment_μB": 0, "lowest_empty_level": {"over_the_film's_valence_edge_eV": 3.12, "share_on_the_guest": 0.94}, "atoms_within_3.6_Å_of_the_guest_xyz": "O 0.35 0.04 2.10; O 1.06 1.88 -0.01; O 1.63 -1.86 -0.95; O -1.23 2.37 0.97; O 1.81 0.20 -2.27; Si 0.14 3.14 0.40; O 0.25 -3.20 0.61; Si 2.59 -1.22 -2.12"}}}, "+2": {"mean_from_its_crystal_eV": {"r²SCAN": 0.69, "r²SCAN+rVV10": 0.45, "PBEsol": 0.93}, "mean_from_the_free_atom_eV": {"r²SCAN": -3.24, "r²SCAN+rVV10": -3.77, "PBEsol": -3.82, "HSE06": -3.06, "DD-PBE0": -3.33}, "r²SCAN_lowest_sites": {"cell 1": {"from_its_crystal_eV": 0.93, "charge_correction_in_that_eV": 1.61, "film's_bonds_changed": "none", "neighbours_Å": "O 2.50, O 2.55, O 2.57, O 2.71, O 2.81, O 2.86, O 3.04, O 3.12", "cell's_moment_μB": 1.0, "guest's_Hirshfeld_moment_μB": 0.57, "highest_filled_level": {"over_the_film's_valence_edge_eV": 1.45, "share_on_the_guest": 0.51}, "lowest_empty_level": {"over_the_film's_valence_edge_eV": 2.43, "share_on_the_guest": 0.83}, "atoms_within_3.6_Å_of_the_guest_xyz": "O 0.15 -1.13 2.23; O -1.94 1.49 -0.72; O 2.01 -0.09 -1.60; O 1.05 2.49 0.17; O -0.77 -1.12 -2.46; O -1.15 -2.54 0.61; O -2.32 0.92 1.74; Si -2.00 2.23 0.80; O 1.19 -2.49 -1.45; Si -1.28 -2.01 2.17; O 0.36 1.17 -3.09; Si 1.91 1.27 -2.58; Si 0.00 3.27 1.22; Si 2.53 -1.64 -1.81; Si -0.17 -2.68 -2.38"}, "cell 2": {"from_its_crystal_eV": 0.45, "charge_correction_in_that_eV": 1.56, "film's_bonds_changed": "none", "neighbours_Å": "O 2.61, O 2.70, O 2.70, O 2.74, O 2.74, O 2.76, O 2.79, O 2.86", "cell's_moment_μB": 1.0, "guest's_Hirshfeld_moment_μB": 0.6, "highest_filled_level": {"over_the_film's_valence_edge_eV": 1.33, "share_on_the_guest": 0.54}, "lowest_empty_level": {"over_the_film's_valence_edge_eV": 2.13, "share_on_the_guest": 0.8}, "atoms_within_3.6_Å_of_the_guest_xyz": "O 1.98 -1.50 -0.81; O 0.61 -1.69 2.01; O -1.77 1.66 1.18; O -0.31 -2.53 -1.02; O -2.25 -0.94 -1.26; O 0.32 2.73 0.13; O 0.28 0.32 -2.76; O 2.20 0.88 1.60; Si -0.63 2.85 1.45; Si -1.45 -2.11 -2.15; Si 1.28 -2.98 -0.96; Si 1.81 2.95 -0.61; Si 0.41 -0.79 3.43; Si 1.44 1.27 3.01; Si 0.27 1.96 -2.98; O -1.12 2.46 -2.35"}}}, "+3": {"mean_from_its_crystal_eV": {"r²SCAN": 1.99, "r²SCAN+rVV10": 1.72, "PBEsol": 2.09}, "mean_from_the_free_atom_eV": {"r²SCAN": -1.94, "r²SCAN+rVV10": -2.5, "PBEsol": -2.65, "HSE06": -1.96, "DD-PBE0": -2.33}, "r²SCAN_lowest_sites": {"cell 1": {"from_its_crystal_eV": 2.21, "charge_correction_in_that_eV": 3.47, "film's_bonds_changed": "none", "neighbours_Å": "O 2.40, O 2.41, O 2.47, O 2.53, O 2.57, O 2.81, O 2.96, O 3.10, O 3.27", "cell's_moment_μB": 0, "lowest_empty_level": {"over_the_film's_valence_edge_eV": 0.24, "share_on_the_guest": 0.96}, "atoms_within_3.6_Å_of_the_guest_xyz": "O -0.49 -1.73 -1.58; O 2.35 -0.29 0.45; O -1.32 1.43 1.51; O 0.06 -2.44 0.69; O -0.71 0.60 -2.40; O -2.79 0.24 -0.14; O -1.53 2.39 -0.84; Si -2.50 1.79 0.35; O 2.19 -0.86 -2.01; Si -0.55 -0.93 -3.06; O 1.52 2.89 0.07; Si -0.18 -3.16 -0.81; Si -0.89 2.26 -2.34; Si 3.35 -0.41 -0.93"}, "cell 2": {"from_its_crystal_eV": 1.76, "charge_correction_in_that_eV": 3.39, "film's_bonds_changed": "none", "neighbours_Å": "O 2.57, O 2.58, O 2.58, O 2.61, O 2.66, O 2.68, O 2.74, O 2.96", "cell's_moment_μB": 0, "lowest_empty_level": {"over_the_film's_valence_edge_eV": -0.34, "share_on_the_guest": 0.95}, "atoms_within_3.6_Å_of_the_guest_xyz": "O -0.19 -2.38 -0.97; O -2.12 -0.86 -1.19; O 2.07 -1.36 -0.75; O -1.62 1.65 1.23; O 0.66 -1.59 2.03; O 0.29 0.34 -2.64; O 0.47 2.69 0.21; O 2.29 0.92 1.63; Si -1.37 -2.06 -2.11; Si -0.50 2.88 1.52; Si 1.41 -2.87 -0.91; Si 0.38 1.99 -2.88; O -0.98 2.56 -2.24; O 1.64 2.44 -1.99"}}}}, "run_times": ["the guest's starting places, by geometry alone, 2 runs: 14 to 15 s each on 4 vCPUs (Intel Xeon).", "relaxations with a learned potential, and not DFT, 16 runs (111 atoms): 5 to 32 s each on one shared H100.", "relaxations at each charge, in r²SCAN at the searches' cutoff, in our DFT code, 2 runs (111 atoms): 1,435 to 1,542 s each on 16 vCPUs (Intel Xeon 6975P-C).", "single points in r²SCAN, then r²SCAN+rVV10, then PBEsol, with the search for lower states, in our DFT code, 10 runs (110 to 111 atoms): 52 to 258 s each on 8 vCPUs (AMD EPYC, AMD EPYC 9755).", "single points in HSE06, then DD-PBE0, with the search for lower states, in our DFT code, 2 runs (110 atoms): 16 to 18 s each on one H200.", "single points in HSE06, then DD-PBE0, with the search for lower states, in our DFT code, 8 runs (111 atoms): 15 to 53 s each on one H100.", "relaxations of the film with the guest taken out, in r²SCAN at the searches' cutoff, in our DFT code, 2 runs (110 atoms): 350 to 371 s each on 4 vCPUs (AMD EPYC 9755).", "relaxations at each charge, in r²SCAN at the searches' cutoff, in our DFT code (111 atoms): 1,170 s on 4 vCPUs (Intel Xeon).", "the free atom in r²SCAN, in our DFT code (1 atoms): 119 s on 8 vCPUs (AMD EPYC).", "the free atom in r²SCAN+rVV10, in our DFT code (1 atoms): 150 s on 8 vCPUs (AMD EPYC).", "the free atom in PBEsol, in our DFT code (1 atoms): 238 s on 8 vCPUs (AMD EPYC).", "the free atom in HSE06, in our DFT code (1 atoms): 66 s on 8 vCPUs (AMD EPYC).", "the free atom in DD-PBE0, in our DFT code (1 atoms): 704 s on 8 vCPUs (AMD EPYC).", "the guest's own crystal, relaxed in r²SCAN, in our DFT code (1 atoms): 37 s on 8 vCPUs (AMD EPYC).", "the guest's own crystal, relaxed in r²SCAN+rVV10, in our DFT code (1 atoms): 22 s on 8 vCPUs (AMD EPYC).", "the guest's own crystal, relaxed in PBEsol, in our DFT code (1 atoms): 11 s on 8 vCPUs (AMD EPYC)."]}